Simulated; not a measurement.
{"formula": "Mg2Mo3O8", "space_group": "P6_3mc", "property": "a calculation that gave no result", "of": {"calculation": "a search for hops in a learned potential", "settings": {"ion": "Mg", "by": "interstitial"}}, "method": {"name": "a search for hops in a learned potential, for the crystal as relaxed in r²SCAN+U (U = 2.7 eV on Mo)", "program": "UPET 0.3.1, and the DFT code"}, "notes": ["The remaining notes are on the crystal's structure and ground state.", "In our tests on oxides, the gap in r²SCAN with a U missed measured ones by 0.5 eV on average, and was about as often too wide as too narrow.", "A U works against bonds between atoms of Mo or W, and favours moments in their place: in our tests with r²SCAN, it removed the pairs of MoO₂'s measured structure, and took the real La₂Mo₂O₇ from 9 to 67 meV per atom above the hull. This crystal has such bonds, so its energy above the hull is probably too high."], "structure": {"cell": {"a": 5.764, "c": 9.91}, "sites": [["Mg", "2b", "1/3", "2/3", 0], ["Mg", "2b", "1/3", "2/3", 0.4347], ["Mo", "6c", 0.1456, 0.8544, 0.6964], ["O", "2a", 0, 0, 0.0532], ["O", "2b", "1/3", "2/3", 0.8021], ["O", "6c", 0.1677, 0.8323, 0.3128], ["O", "6c", 0.4873, 0.5127, 0.5801]], "relaxed_in": "r²SCAN+U (U = 2.7 eV on Mo)", "starting_structure": "a measured one from the Crystallography Open Database"}, "ground_state": {"method": "r²SCAN+U", "program": "dft", "energy_above_hull_meV_per_atom": 68, "magnetic_order": "none"}, "notes_on_the_results": {"notes": ["No barrier is given for interstitial Mg, since the search in the learned potential failed to reach the saddle of a hop that may decide the barrier, and a second search, in PET-OMat, gave no sound path either. So DFT had no sound path to calculate. The search ran in the learned potential PET-MAD, in a supercell of 78 atoms that repeats every 9.9 Å, with the crystal's lattice held. The interstitial and its saddles were then relaxed again in a cell of 234 atoms (14.1 Å), whose energies are given. The potential has no notion of charge. The interstitial can rest in several forms. Form A is a pair of Mg atoms 2.75 Å apart that share one Mg1 site. Form B, which is 0.78 eV higher, is at (0.27, 0.14, 0.44), with 5 O at 1.86 to 2.13 Å, 1 more O at 2.33 Å and 3 Mo at 2.64 to 2.93 Å. Energies are counted from the interstitial's lowest form. The interstitial's lowest hops are one from form A to form B, of 1.61 Å, with its saddle at 0.85 eV; one from form B to form B, of 2.34 Å along a, at 1.35 eV; one from form A to form A, in which 3 atoms move together, by 3.11, 1.60 and 1.60 Å, at 1.36 eV; one from form A to form A, in which 3 atoms move together, by 3.19, 1.61 and 1.60 Å, at 1.36 eV; one from form A to form A, in which 3 atoms move together, by 3.02, 1.61 and 1.60 Å, at 1.36 eV. Of 76 candidate hops, 10 were followed to a saddle, and 4 of those proved to be several hops in a row. As the potential relaxes them, without DFT, the hops that it followed to a saddle cross the crystal in the ab plane at 1.35 eV, which is at best an upper limit. That figure doesn't count as a value. Halfway along, and roughly relaxed by the potential in the smaller cell, one hop whose saddle wasn't reached lies at 1.30 eV. The search broke down there, so that is no result. Its band had its highest image at 11.74 eV when given up, which is no result either. The search was then repeated with PET-OMat as the potential. As the potential relaxes them, without DFT, the hops that it followed to a saddle cross the crystal in the ab plane at 0.99 eV, which is at best an upper limit. That figure doesn't count as a value. Halfway along, and roughly relaxed by the potential in the smaller cell, one hop whose saddle wasn't reached lies at 0.91 eV. The search broke down there, so that is no result. Its band had its highest image at 16.68 eV when given up, which is no result either. Every barrier, place, length and energy here, but the perfect crystal's, comes from structures that the learned potential relaxed and DFT didn't. Fixed settings of the search for hops, unless a run says otherwise: BFGS relaxes the defect's forms to 0.015 eV/Å or for 150 steps, whichever comes first. A band starts with 5 to 9 images between its ends, and has springs of 1 eV/Å² and the improved tangent. FIRE moves it to 0.3 eV/Å or for 25 steps, and then, with its top image climbing and looser limits for the others, to 0.04 eV/Å or for 80 steps. A band that passes a resting place is split there. A top image that hasn't settled is then moved on its own, by BFGS. A hop is given up if its ends relax to other places, if over 0.12 eV/Å is left on its top image, or if an atom jumps over 2.2 Å between images. In a larger cell BFGS relaxes each form and saddle to 0.01 eV/Å or for 110 steps, with a saddle kept from moving along its band. Any band still running 120 minutes into the search is stopped, and so is any relaxation at 180 minutes. Within one search, any second potential only recalculates the energies, with no atom moved, and its figures aren't given here.", "In hindsight, the atoms don't move in step in the hops whose moves are 3.11, 1.60 and 1.60 Å; and 3.19, 1.61 and 1.60 Å; and 3.02, 1.61 and 1.60 Å, though they're said to move together. At the top of each path, at least one of them has under a third of the fastest one's pace, for the length of its move."]}, "run_times": {"this_calculation": ["The learned potential PET-MAD, relaxations and nudged elastic bands for an interstitial's hops (79 atoms, at least 10 paths, minima and saddles relaxed again with 235 atoms): 2.1 h on 16 vCPUs (Intel Xeon).", "The learned potential PET-OMat, relaxations and nudged elastic bands for an interstitial's hops (79 atoms, at least 4 paths, minima and saddles relaxed again with 235 atoms): 2.1 h on 16 vCPUs (AMD EPYC).", "Together these used 66 vCPU-hours."]}}